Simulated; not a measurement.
{"formula": "MgCd3O4", "space_group": "Pmmm", "property": "elastic stiffness", "method": {"name": "r²SCAN, from the stresses under strains of about 1% with the atoms relaxed, at 0 K", "program": "dft", "known_error": "In our tests of r²SCAN on semiconductors and insulators without moments, the bulk modulus was typically 6% from the measured one (167 crystals), and the shear modulus 4%, mostly too high (57)."}, "notes": ["The constants are the independent ones, in Voigt's notation, with x along a and y in the plane of a and b.", "The first three moduli are a polycrystal's, as Hill's means of Reuss's and Voigt's bounds, and they give the sound speeds and the Debye temperature. The hydrostatic bulk modulus is a single crystal's, in the limit of zero pressure. The minimum conductivity is Cahill's estimate of what vibrations alone would carry in the same solid fully disordered, at high temperature, and isn't the crystal's.", "An elastically stable crystal can still have unstable vibrations.", "The remaining notes are on the crystal's structure and ground state.", "The gap of an oxide of Zn, Cd, In or tetravalent Sn in r²SCAN is often half the real one."], "structure": {"cell": {"a": 3.233, "b": 4.614, "c": 6.56}, "sites": [["Mg", "1a", 0, 0, 0], ["Cd", "1c", 0, 0, 0.5], ["Cd", "2t", 0.5, 0.5, 0.2448], ["O", "1e", 0, 0.5, 0], ["O", "1g", 0, 0.5, 0.5], ["O", "2s", 0.5, 0, 0.2247]], "relaxed_in": "r²SCAN", "starting_structure": "a calculated one from the Open Quantum Materials Database"}, "values": {"bulk_modulus_GPa": 151, "shear_modulus_GPa": 62.9, "young_modulus_GPa": 166, "poisson_ratio": 0.32, "elastically_stable": true, "elastic_constants_GPa": {"C11": 235, "C12": 107, "C13": 103, "C22": 229, "C23": 117, "C33": 242, "C44": 65.3, "C55": 58.2, "C66": 65.8}, "density_g_per_cm3": 7.22, "hydrostatic_bulk_modulus_GPa": 151, "bulk_modulus_bounds_GPa": [151, 151], "shear_modulus_bounds_GPa": [62.7, 63.1], "universal_anisotropy_index": 0.03, "bulk_over_shear_modulus": 2.4, "young_moduli_along_x_y_z_GPa": [172, 155, 169], "linear_compressibilities_along_x_y_z_per_TPa": [2.34, 2.22, 2.06], "longitudinal_sound_speed_km_per_s": 5.71, "transverse_sound_speed_km_per_s": 2.95, "mean_sound_speed_km_per_s": 3.3, "debye_temperature_K": 427, "minimum_lattice_thermal_conductivity_W_per_m_K": 1.2}, "ground_state": {"method": "r²SCAN", "program": "dft", "energy_above_hull_meV_per_atom": 66, "magnetic_order": "none"}, "run_times": {"this_property": ["r²SCAN relaxation in a fixed cell for the elastic constants, 6 runs (8 atoms, 540 k-points): from 11 s (3 steps) to 16 s (4 steps) on 16 vCPUs (AMD EPYC), summing to 78 s."]}}